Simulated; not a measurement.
{"formula": "BaCa2MgSi2O8", "space_group": "P-3", "property": "core-level shift in X-ray photoemission", "of": {"line": "Mg 2p", "reference": "magnesium, in space group 194"}, "method": {"name": "r²SCAN without spin–orbit coupling, with a core electron taken out of one atom in a supercell of 42 atoms, and the valence electrons relaxed (ΔSCF). Our own script subtracts the reference crystal's result", "program": "VASP 6.6.1, with our DFT code and pydefect 0.10.1 for a charged supercell's images", "known_error": "In our tests on 16 lines of oxides with a gap, 11 shifts were 0.4 to 1.5 eV above the measured ones, by 1.1 on average, and the others, which were Ti's and those of the narrow-gap Bi₂O₂Se, were up to 0.8 below them."}, "notes": ["The hole leaves the supercell charged. The screening part includes a correction of +0.82 eV for its periodic images, with the electrons' permittivity of 3.1 to 3.2 that our DFT code gives in r²SCAN.", "Where Mg is bonded to oxygen or fluorine, as here, its line is less sure than usual. In our tests on oxides, a second code's shifts differed from VASP's by 0.3 to 0.5 eV.", "Counted from the valence band's top, as the known error's measurements of such crystals are too, a shift tells as much of that top as of the atom's charge. Counted from the Fermi level, as most spectra are, the line would lie higher by up to that top's real distance from the conduction band. The top is r²SCAN's, whose error differs between kinds of state, so a small shift between two crystals with unlike tops may be the functional's.", "A positive shift is a higher binding energy than the reference's. The initial-state part is from the level's depth in the ground state, and the screening part is positive where the hole is screened less well than in the reference. Satellites, vibrations and surfaces are left out.", "The level's depth is from the crystal's own cell, and the screening part from two runs of the supercell with the same settings, with the hole and without. There the hole's atom is a species of its own, and the others may have softer PAW files.", "The reference was calculated at its measured structure.", "The remaining notes are on the crystal's structure and ground state.", "The gap in r²SCAN is typically 20 to 30% too narrow, by our tests."], "caution": "The crystal's structure or ground state is in some doubt; see the notes after the results.", "values": {"binding_energy_from_the_valence_band_top_eV": 48.08, "binding_energy_shift_eV": -1.42, "initial_state_part_eV": -3.93, "screening_part_eV": 2.51, "counted_from": "the valence band's top", "reference_counted_from": "the Fermi level"}, "structure": {"cell": {"a": 5.425, "c": 6.8}, "sites": [["Ba", "1a", 0, 0, 0], ["Ca", "2d", "1/3", "2/3", 0.3407], ["Mg", "1b", 0, 0, 0.5], ["Si", "2d", "1/3", "2/3", 0.7727], ["O", "2d", "1/3", "2/3", 0.0085], ["O", "6g", 0.1163, 0.3544, 0.6752]], "relaxed_in": "r²SCAN", "starting_structure": "a measured one from the Crystallography Open Database"}, "ground_state": {"method": "r²SCAN", "program": "our DFT code", "energy_above_hull_meV_per_atom": 0, "magnetic_order": "none"}, "notes_on_the_results": {"notes": ["The remaining notes are on the crystal's structure and ground state.", "Learned potentials relaxed some other structures of this formula and put them higher, and DFT didn't calculate them, so one may still be lower."]}, "run_times": {"this_property": ["Our DFT code, r²SCAN DFPT permittivity and Born charges with their ground state (14 atoms, 72 k-points, further k-points of its own for the field's response): 9 s on 16 vCPUs (AMD EPYC).", "pydefect, image-charge correction: 2 s on 4 vCPUs (AMD EPYC).", "Its runs, timed or not, include those on its reference."]}}